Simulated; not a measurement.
{"formula": "Ru2CrGa", "space_group": "Fm-3m", "property": "Mössbauer parameters", "of": {"nucleus": "99Ru"}, "method": {"name": "r²SCAN", "program": "dft", "known_error": "In our tests its isomer shifts missed 11 measured ones by 0.06 mm/s on average, of a range of 1.9."}, "notes": ["The parameters are for atoms at rest. Velocities are for the γ ray of 89.4 keV. The coupling is eQVzz, for the excited level's tabulated quadrupole moment Q of +231 mb (Stone, IAEA, INDC(NDS)-0833, 2021).", "The hyperfine field rests on the calculated magnetic order, leaves out its orbital and dipolar parts, which can be as large, and isn't given as a value. In our tests on two oxides, with parallel spins, it was 0.9 and 2.9 times the measured one.", "The isomer shift is against Ru metal, from the density at the nucleus by a straight line that is fitted to the measured shifts of 11 sites. Four of those are complex ions, which we calculated in salts of our own choice. We haven't compared this nucleus's calculated couplings with measured ones.", "The gradients are those of the magnetic state, whose order, uneven filling of the orbitals or slight distortion can give a site a gradient or an asymmetry that the structure's symmetry forbids.", "The remaining notes are on the crystal's structure and ground state.", "r²SCAN can give a metal moments that are too large, or that the real one lacks, and can choose the wrong order."], "caution": "The crystal's structure or ground state is in some doubt; see the notes after the results.", "structure": {"cell": {"a": 5.96}, "sites": [["Ru", "8c", 0.25, 0.25, 0.25], ["Cr", "4a", 0, 0, 0], ["Ga", "4b", 0.5, 0.5, 0.5]], "relaxed_in": "r²SCAN", "starting_structure": "a calculated one from the Open Quantum Materials Database"}, "values": {"sites": {"Ru": {"isomer_shift_mm_per_s": -0.32, "quadrupole_coupling_mm_per_s": 0.04, "Vzz_1e21_V_per_m2": 0.49, "asymmetry": 0, "Vzz_axis": "along ⟨100⟩", "contact_hyperfine_field_T": null}}}, "ground_state": {"method": "r²SCAN", "program": "dft", "energy_above_hull_meV_per_atom": 0, "magnetic_order": "antiferromagnetic"}, "notes_on_the_results": {"notes": ["At Ru the calculation gives a contact hyperfine field of zero.", "By Löwdin's projections, Ru's d orbitals hold 7.40 electrons, and dxy + dx²−y² − (dxz + dyz)/2 − dz² is +0.01, with z along the axis of Vzz. These counts move charge from anions to cations, so they compare only between sites with like neighbours, and to about 0.03 electron. A positive imbalance makes Vzz more positive, but uneven p orbitals, which aren't counted, often outweigh it.", "The structure's symmetry would allow no gradient at Ru, but the magnetic order, or a distortion too slight to be shown, breaks that symmetry.", "The remaining notes are on the crystal's structure and ground state.", "In its magnetic order, a distortion strains the crystal by up to 0.3%, which is averaged out in the structure that is given."]}, "run_times": {"this_property": ["r²SCAN single point with electric field gradients, 2 runs (8 atoms, spin-polarised): 59 s (1,694 k-points) and 1.9 min (3,600 k-points) on 16 vCPUs (AMD EPYC).", "r²SCAN single point (8 atoms, 2,048 k-points, spin-polarised): 74 s on 16 vCPUs (AMD EPYC).", "Together these used 66 vCPU-minutes."]}}